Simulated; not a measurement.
{"formula": "C11H10O2", "space_group": "P-1", "property": "effective masses", "method": {"name": "r²SCAN+rVV10 without spin–orbit coupling or phonons, as the bare bands' conductivity masses, averaged over each edge's carriers at 300 K", "program": "The DFT code and BoltzTraP2 26.3.1"}, "notes": ["A carrier's mass is the harmonic mean over directions.", "The distance to the next band is the least at one k-point, among the states within 0.1 eV of the edge.", "Values are capped at 50 mₑ. A heavier mass is only rough, and the interpolation's noise can make it far too light.", "Coordinates of k are in the reciprocal axes of the conventional cell.", "The remaining notes are on the crystal's structure and ground state.", "In a crystal of molecules, the gap in r²SCAN+rVV10 was typically 35 to 45% narrower than by G₀W₀ in our tests."], "caution": "Some of these results are doubtful; see the notes after them.", "structure": {"cell": {"a": 6.248, "b": 6.646, "c": 10.21, "alpha": 83.9, "beta": 77.06, "gamma": 78.31}, "sites": [["C", "2i", 0.0082, 0.3126, 0.216], ["C", "2i", 0.0789, 0.803, 0.1366], ["C", "2i", 0.0906, 0.7786, 0.2816], ["C", "2i", 0.0713, 0.2352, 0.4793], ["C", "2i", 0.0921, 0.206, 0.6167], ["C", "2i", 0.1437, 0.7125, 0.5478], ["C", "2i", 0.1763, 0.671, 0.6786], ["C", "2i", 0.2266, 0.2561, 0.238], ["C", "2i", 0.2542, 0.2182, 0.3703], ["C", "2i", 0.3118, 0.7369, 0.3121], ["C", "2i", 0.4251, 0.2424, 0.1231], ["H", "2i", 0.0175, 0.6547, 0.8864], ["H", "2i", 0.0938, 0.1804, 0.874], ["H", "2i", 0.1472, 0.9371, 0.087], ["H", "2i", 0.1798, 0.6697, 0.084], ["H", "2i", 0.2578, 0.1766, 0.6397], ["H", "2i", 0.3434, 0.6211, 0.6966], ["H", "2i", 0.3818, 0.2277, 0.0272], ["H", "2i", 0.4204, 0.1735, 0.3919], ["H", "2i", 0.4982, 0.3815, 0.112], ["H", "2i", 0.4456, 0.8891, 0.8597], ["O", "2i", 0.3281, 0.7007, 0.4455], ["O", "2i", 0.4864, 0.7291, 0.2293]], "relaxed_in": "r²SCAN+rVV10", "starting_structure": "a measured one from the Crystallography Open Database"}, "values": {"electron_mass_mₑ": 11, "electron_masses_by_direction_mₑ": {"at 2° from b": 4.2, "at 12° from a": 30, "at 5° from the normal to the ab plane": "over 50"}, "electron_density_of_states_mass_mₑ": 11, "effective_density_of_conduction_states_at_300_K_per_cm3": 8.8e+20, "conduction_bottom_at": "near k = (0.19, 0.43, −0.26)", "distance_to_the_next_conduction_band_eV": 0.08, "hole_mass_mₑ": 6.2, "hole_masses_by_direction_mₑ": {"along b": 2.1, "at 17° from the normal to the ab plane": "over 50", "at 20° from a": "over 50"}, "hole_density_of_states_mass_mₑ": 11, "effective_density_of_valence_states_at_300_K_per_cm3": 9.3e+20, "valence_top_at": "Γ", "distance_to_the_next_valence_band_eV": 0.25}, "ground_state": {"method": "r²SCAN+rVV10", "program": "dft", "energy_above_hull_meV_per_atom": 161, "magnetic_order": "none"}, "notes_on_the_results": {"notes": ["Electrons, whose edge lies at a point near k = (0.19, 0.43, −0.26): 4.25 mₑ at 2° from b, 29.5 at 12° from a and 78 at 5° from the normal to the ab plane, with a harmonic mean of 10.6. Their density-of-states mass, with all bands and valleys, is 10.7 mₑ. At the edge's own wavevector, the next band lies 0.18 eV higher. Among the states within 0.1 eV of the edge, that vertical distance falls to about 0.08 eV.", "Holes, whose edge lies at Γ: 2.10 mₑ along b, 150 at 17° from the normal to the ab plane and 1700 at 20° from a, with a harmonic mean of 6.19. Their density-of-states mass, with all bands and valleys, is 11.1 mₑ. At the edge's own wavevector, the next band lies 0.39 eV lower. Among the states within 0.1 eV of the edge, that vertical distance falls to about 0.25 eV.", "HSE06 puts the valence top at zone-boundary point k = (0.5, 0, 0), so the holes' masses may differ from these.", "The remaining notes are on the crystal's structure and ground state.", "Its volume ends 9% smaller than in the measured structure from which it began. The calculation leaves out thermal and zero-point expansion."], "on_the_method": {"known_error": "We have no test on crystals of molecules or on bands as narrow as its electrons' and holes', whose masses depend strongly on the functional, and whose real carriers often hop as small polarons."}}, "run_times": {"this_property": ["r²SCAN+rVV10 single point with band energies, 5 runs (46 atoms, 32 k-points): from 7 s (bands at 1 k-point) to 42 s (bands at 308 k-points) on 16 vCPUs (Intel Xeon), summing to 2.3 min.", "BoltzTraP2, band interpolation and Boltzmann transport (46 atoms, 4 bands, 350 irreducible k-points): 4 s on 4 vCPUs (AMD EPYC).", "Together these used 37 vCPU-minutes."]}}